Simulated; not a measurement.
{"formula": "CaNb2F12", "space_group": "C2", "property": "electronic permittivity and Born charges", "method": {"name": "HSE06 perturbation theory, with the ions held, on the structure from r²SCAN+rVV10", "program": "dft", "known_error": "In our tests of HSE06 on 19 crystals without moments, the electronic permittivity was typically 2% from the measured one, and at worst 35% too low."}, "notes": ["The indices and the reflectance, at normal incidence, hold well below the gap and above the vibrations, and the polarisability is by Clausius and Mossotti's relation. A single permittivity is a mean over directions, and the single index and the reflectance follow from the mean electronic permittivity. The principal indices are listed lowest first, and the birefringence is their spread.", "Tensors have x along a and y in the plane of a and b, and a Born tensor is that of the atom at its site's listed position, with a row for each direction of the field. An element's sites are numbered in the structure's order.", "The structure's stability wasn't tested in HSE06.", "The remaining notes are on the crystal's structure and ground state.", "The gap of a halide in r²SCAN+rVV10 is typically 25 to 35% too narrow, by our tests."], "values": {"electronic_permittivity": 2.19, "refractive_index": 1.48, "principal_refractive_indices": [1.475, 1.481, 1.482], "birefringence": 0.007, "reflectance_below_the_gap": 0.037, "electronic_polarisability_Å3_per_formula_unit": 14.4, "electronic_permittivity_tensor": [[2.19, 0, -0.01], [0, 2.19, 0], [-0.01, 0, 2.18]], "born_charges_e": [{"site": "Ca", "mean": 2.54, "tensor": [[2.42, 0, -0.01], [0, 2.41, 0], [0, 0, 2.79]]}, {"site": "Nb", "mean": 5.1, "tensor": [[5.19, 0.13, -0.08], [-0.13, 5.17, 0], [-0.05, 0, 4.95]]}, {"site": "F1", "mean": -1.16, "tensor": [[-0.76, -0.23, -0.22], [-0.23, -1.47, -0.75], [-0.18, -0.68, -1.26]]}, {"site": "F2", "mean": -1.17, "tensor": [[-1.09, 0.42, -0.54], [0.43, -1.14, 0.57], [-0.5, 0.49, -1.26]]}, {"site": "F3", "mean": -1.16, "tensor": [[-1.5, -0.19, 0.77], [-0.19, -0.73, 0.18], [0.68, 0.18, -1.26]]}, {"site": "F4", "mean": -0.98, "tensor": [[-1.53, 0.02, 0.56], [0, -0.48, 0], [0.59, 0, -0.93]]}, {"site": "F5", "mean": -0.95, "tensor": [[-0.77, -0.46, -0.25], [-0.46, -1.27, -0.44], [-0.28, -0.48, -0.81]]}, {"site": "F6", "mean": -0.95, "tensor": [[-0.75, 0.48, -0.25], [0.43, -1.29, 0.44], [-0.27, 0.48, -0.81]]}]}, "structure": {"cell": {"a": 5.071, "b": 8.723, "c": 9.766, "beta": 100.72}, "sites": [["Ca", "2a", 0, 0, 0], ["Nb", "4c", 0.0998, 0.6659, 0.2802], ["F", "4c", 0.0938, 0.8156, 0.8551], ["F", "4c", 0.1008, 0.5186, 0.8548], ["F", "4c", 0.153, 0.1639, 0.8545], ["F", "4c", 0.1852, 0.6653, 0.6256], ["F", "4c", 0.2081, 0.0067, 0.6257], ["F", "4c", 0.2106, 0.3259, 0.6254]], "relaxed_in": "r²SCAN+rVV10", "starting_structure": "a guess, made by putting other elements into another crystal's structure, and relaxing or resizing it with learned potentials"}, "ground_state": {"method": "r²SCAN+rVV10", "program": "dft", "energy_above_hull_meV_per_atom": 6, "magnetic_order": "none"}, "notes_on_the_results": {"notes": ["Light that passes straight through the layers has indices of 1.481 and 1.481, which differ by 0.000.", "The remaining notes are on the crystal's structure and ground state.", "The crystal's relaxation began in space group P1 with 15 atoms in the primitive cell, and ended within 0.03 Å of the higher symmetry of space group C2."]}, "run_times": {"this_property": ["HSE06 single point (15 atoms, 18 k-points): 19 s on 16 vCPUs (AMD EPYC).", "HSE06 DFPT permittivity and Born charges with their ground state (15 atoms, 18 k-points, further k-points of its own for the field's response): 73 s on 16 vCPUs (AMD EPYC).", "Together these used 25 vCPU-minutes."]}}